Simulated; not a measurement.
{"formula": "Ca2RhVO6", "space_group": "P2_1/c", "property": "effective masses", "method": {"name": "r²SCAN without spin–orbit coupling or phonons, as the bare bands' conductivity masses, averaged over each edge's carriers at 300 K", "program": "The DFT code and BoltzTraP2 26.3.1"}, "notes": ["A carrier's mass is the harmonic mean over directions.", "The distance to the next band is the least at one k-point, among the states within 0.1 eV of the edge.", "Coordinates of k are in the reciprocal axes of the conventional cell."], "caution": "Some of these results are doubtful; see the notes after them.", "structure": {"cell": {"a": 5.304, "b": 5.432, "c": 9.218, "beta": 124.94}, "sites": [["Ca", "4e", 0.2372, 0.0518, 0.7489], ["Rh", "2a", 0, 0, 0], ["V", "2d", 0.5, 0, 0.5], ["O", "4e", 0.1717, 0.1963, 0.4588], ["O", "4e", 0.2617, 0.7158, 0.4557], ["O", "4e", 0.3425, 0.0188, 0.2596]], "relaxed_in": "r²SCAN", "starting_structure": "a calculated one from the Alexandria database"}, "values": {"electron_mass_mₑ": 0.64, "electron_masses_by_direction_mₑ": {"along b": 0.59, "at 3° from a": 0.61, "at 3° from the normal to the ab plane": 0.73}, "electron_density_of_states_mass_mₑ": 2.7, "effective_density_of_conduction_states_at_300_K_per_cm3": 1.1e+20, "conduction_bottom_at": "near k = (0.02, 0, 0.42)", "distance_to_the_next_conduction_band_eV": 0.0, "hole_mass_mₑ": 3.7, "hole_masses_by_direction_mₑ": {"at 14° from c": 3.2, "along b": 3.9, "at 14° from the normal to the bc plane": 4.0}, "hole_density_of_states_mass_mₑ": 12, "effective_density_of_valence_states_at_300_K_per_cm3": 1e+21, "valence_top_at": "near k = (0.38, 0.33, −0.25)", "distance_to_the_next_valence_band_eV": 0.0}, "ground_state": {"method": "r²SCAN", "program": "dft", "energy_above_hull_meV_per_atom": 62, "magnetic_order": "none"}, "notes_on_the_results": {"notes": ["The gap of these bands, 0.61 eV, is well under HSE06's with spin–orbit coupling, 1.68, but HSE06 can overstate the gaps of such compounds, so either may be the nearer.", "The remaining notes are on the crystal's structure and ground state.", "In our tests on compounds of Rh, Ir, Pd, Pt or Au with oxygen or a halogen, so narrow a gap in r²SCAN was typically 45 to 65% narrower than HSE06's, which may itself be too wide."], "on_the_method": {"known_error": "We have no test on bands as narrow as its holes', whose masses depend strongly on the functional, and whose real carriers often hop as small polarons."}}, "run_times": {"this_property": ["r²SCAN single point with band energies, 6 runs (20 atoms, 96 k-points): from 9 s (bands at 59 k-points) to 24 s (bands at 320 k-points) on 16 vCPUs (AMD EPYC), summing to 95 s.", "r²SCAN single point with band energies (20 atoms, 96 k-points, bands at 2 k-points): 15 s on 4 vCPUs (AMD EPYC).", "BoltzTraP2, band interpolation and Boltzmann transport (20 atoms, 9 bands, 636 irreducible k-points): 29 s on 4 vCPUs (Intel Xeon).", "Together these used 28 vCPU-minutes."]}}